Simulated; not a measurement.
{"formula": "SrBi2Ta2O9", "space_group": "Cmc2_1", "property": "a dopant's or impurity's charge states, levels and formation energy", "of": {"defect": "Er on Ta's site"}, "series": ["Guests on Ta's site in SrBi2Ta2O9 (Cmc2_1)", "Er on Ta's site in different crystals"], "results": {"r²SCAN": {"method": {"name": "r²SCAN supercell at one k-point, searched from several starting structures in PBEsol, corrected for its size, and set against HSE06's band edges, with the energies of the states that are stable or nearly so from a larger supercell of 252 atoms, with the 4f electrons of Er held in the core, as many as Er³⁺ has", "program": "VASP 6.6.1 for the supercells and the alignment of the band edges, and our DFT code for the host's permittivities, gap in HSE06 and competing phases, with our own scripts for the search, the relaxations and the size correction", "known_error": "As it's run here, against 16 measured levels of s and p elements on a site (12 in Si or Ge), this method was 0.09 eV off on average, or 7% of the gap (34% at worst), where guessing mid-gap is 31% off. That passed our mark. It gave no value for 2 more. The tests of the method as it's run here weren't blind: the calculation, and our rules for which values count, were refined after results on those cases had been seen, though nothing was fitted to them. Any level at which the 4f shell of Er gains or loses an electron is missing, and so is any charge that needs one. Formation energies were checked only for 8 interstitial 3d metals in Si, and were 0.43 eV (16%) from measured ones on average, and mostly too low.", "formation_energies": "They are VASP's, all raised by 0.48 eV, which is our DFT code's difference from it on single points at a charge of −2, each with its own elements. That is because VASP's PAW files here are lighter. The codes' difference can change with the guest's valence and bonds, so at another charge most of that shift may not apply."}, "values": {"host_band_gap_in_HSE06_eV": 3.77, "stable_charges": [0, -2], "further_charges_may_be_stable": true, "transition_levels": [{"charges": "0/-2", "above_valence_band_eV": 1.04, "below_conduction_band_eV": 2.72}], "formation_energy_with_fermi_level_at_valence_band_top_eV": {"0": 3.74, "-1": 4.93, "-2": 5.82}, "formation_energy_with_fermi_level_in_mid_gap_eV": 2.05, "growth_for_these_energies": {"chemical_potentials_from_elements_at_0_K_eV": {"Er": 0.0, "Ta": 0.0}}}, "bader_charges": {"method": "Bader's partition of r²SCAN's density in our DFT code, on VASP's structures and spins, in units of e. They are usually much smaller than formal charges.", "by_the_cell's_charge": {"0": {"guest": 2.2, "atom_that_it_replaces": 3.02, "nearest_neighbours": [{"element": "O", "count": 6, "mean_charge": -1.23, "in_the_perfect_crystal": -1.32}]}, "−2": {"guest": 2.18, "atom_that_it_replaces": 3.02, "nearest_neighbours": [{"element": "O", "count": 6, "mean_charge": -1.33, "in_the_perfect_crystal": -1.32}]}}}, "second_code": {"method": "Our DFT code repeated the stable states in r²SCAN as single points on VASP's structures and spins, with its own PAW files and its own energies of the elements. It then searched each for a lower electronic state, with the spin free and the atoms held. The structures, the band edges, any change in a larger supercell and any hydrogen-like estimate are taken from the first calculation, so those aren't checked.", "levels_above_valence_band": {"(0/−2)": {"VASP_eV": 1.04, "dft_eV": 1.09, "difference_as_percent_of_the_gap": 1.3}}, "formation_energy_from_the_elements_in_mid_gap": {"VASP_eV": 1.57, "dft_eV": 2.05, "difference_as_percent": 30.7}, "search_by_charge": {"0": "It found no state more than 0.05 eV lower.", "−2": "It found no state more than 0.05 eV lower."}}}, "HSE06": {"method": {"name": "HSE06 supercell at one k-point, with the atoms relaxed from where r²SCAN left them after a search in PBEsol, and corrected for its size, with r²SCAN's changes of energy in a larger supercell of 252 atoms, with the 4f electrons of Er held in the core, as many as Er³⁺ has", "program": "Our DFT code, after the semilocal runs in VASP 6.6.1, with our own scripts for the search, the relaxations and the size correction", "known_error": "As it's run here, against 18 measured levels of s and p elements on a site (13 in Si or Ge), this method was 0.08 eV off on average, or 9% of the gap (36% at worst), and mostly too high, where guessing mid-gap is 32% off. That passed our mark. The tests of the method as it's run here weren't blind: the calculation, and our rules for which values count, were refined after results on those cases had been seen, though nothing was fitted to them. Any level at which the 4f shell of Er gains or loses an electron is missing, and so is any charge that needs one."}, "values": {"host_band_gap_eV": 3.76, "stable_charges": [0, -2], "further_charges_may_be_stable": true, "transition_levels": [{"charges": "0/-2", "above_valence_band_eV": 1.14, "below_conduction_band_eV": 2.62}]}}, "DD-RSH-CAM": {"method": {"name": "DD-RSH-CAM supercell at one k-point, with the atoms relaxed from where r²SCAN left them after a search in PBEsol, and corrected for its size, with r²SCAN's changes of energy in a larger supercell of 252 atoms, with the 4f electrons of Er held in the core, as many as Er³⁺ has", "program": "Our DFT code, after the semilocal runs in VASP 6.6.1, with our own scripts for the search, the relaxations and the size correction", "known_error": "As it's run here, against 16 measured levels of s and p elements on a site (13 in Si or Ge), this method was 0.10 eV off on average, or 10% of the gap (42% at worst), and mostly too high, where guessing mid-gap is 31% off. That passed our mark. It gave no value for 2 more. The tests of the method as it's run here weren't blind: the calculation, and our rules for which values count, were refined after results on those cases had been seen, though nothing was fitted to them. Any level at which the 4f shell of Er gains or loses an electron is missing, and so is any charge that needs one."}, "values": {"host_band_gap_eV": 4.43, "stable_charges": [0, -2], "further_charges_may_be_stable": true, "transition_levels": [{"charges": "0/-2", "above_valence_band_eV": 1.6, "below_conduction_band_eV": 2.83}]}}}, "formation_energy_from_the_elements_in_mid_gap": {"about": "The guest comes from its element at 0 K, and any atom that it replaces returns to its own, so no compound limits their chemical potentials. The Fermi level is in the middle of HSE06's gap, and each method has its own lowest charge there. The elements have r²SCAN's structures and magnetic orders in each method, but for weak moments and moves worth under 0.05 eV, and any change that r²SCAN found in a larger supercell is added in each. Unless it's noted otherwise, the r²SCAN and rev-vdW-DF2 values are VASP's, shifted by our DFT code's difference from it on single points in r²SCAN. The HSE06 value comes from the same code and supercells as its levels, with no dispersion forces. The rev-vdW-DF2 value comes from single points in VASP on r²SCAN's structures and spins, at each charge within 0.5 eV of the lowest in r²SCAN. HSE06's and rev-vdW-DF2's formation energies haven't been checked against measurements. HSE06's value rests on elemental Ta, and a hybrid is poorly suited to a metal with partly filled d bands. The shift of VASP's values is 0.48 eV upwards. The 4f electrons of Er are held in the core, in the metal too, which may move all these values alike by some tenths of an eV.", "r²SCAN": {"program": "VASP, shifted towards our DFT code", "charge": -2, "energy_eV": 2.05}, "HSE06": {"program": "our DFT code", "charge": -2, "energy_eV": 2.1, "by_charge_with_fermi_level_at_valence_band_top_eV": {"0": 3.58, "−2": 5.86}}, "rev-vdW-DF2": {"program": "VASP, shifted towards our DFT code", "charge": -2, "energy_eV": 2.0}, "agreement": {"on_the_sign": "they agree", "spread_eV": 0.1, "spread_as_percent_of_the_mean_size": 5}}, "explaining_quantities": {"about": "These are for the first supercell, and the charges that came out stable, except those whose energy is only an estimate. Each functional relaxes from the last one's structure, and stops once it's predicted to gain under 8 meV more (16 in r²SCAN, after its first step), so distances may be a few hundredths of an Å off its own minimum, or still the last one's. One k-point can split bonds that should be equal, by as much as 6% for a soft centre in a narrow gap, and so a splitting of that size doesn't show a real distortion. A guest's move off its site may be false too. Orbitals are Kohn–Sham ones at the supercell's one k-point, which misses the band edges, and count from that functional's own valence-band top with no correction for the cell's charge, so they aren't transition levels. The nearest atoms needn't all be bonded.", "host_band_edges_on_r²SCAN's_structure_with_the_mean_potentials_aligned": {"r²SCAN": {"valence_band_top_eV": 0.0, "conduction_band_bottom_eV": 2.92}, "HSE06": {"valence_band_top_eV": -0.57, "conduction_band_bottom_eV": 3.2}}, "host_static_permittivity_in_r²SCAN_principal_values": [65.8, 75.7, 85.4], "r²SCAN": {"moments_and_shares": "within VASP's atomic spheres", "nearest_atoms_of_the_replaced_atom_Å": {"O": [1.89, 1.95, 1.96, 2.01, 2.03, 2.12]}, "by_charge": {"0": {"nearest_atoms_Å": {"O": [2.12, 2.18, 2.18, 2.2, 2.4]}, "guest_off_its_site_Å": 0.21, "largest_move_of_a_host_atom_Å": 1.0, "the_cell's_moment_μB": 0, "highest_filled_orbital": {"eV": 0.18, "percent_on_the_guest": 3}, "lowest_empty_orbital": {"eV": 3.36, "percent_on_the_guest": 0}}, "-2": {"nearest_atoms_Å": {"O": [2.12, 2.15, 2.17, 2.19, 2.35]}, "guest_off_its_site_Å": 0.09, "largest_move_of_a_host_atom_Å": 0.32, "the_cell's_moment_μB": 0, "highest_filled_orbital": {"eV": 0.02, "percent_on_the_guest": 1}, "lowest_empty_orbital": {"eV": 3.28, "percent_on_the_guest": 0}}}}, "HSE06": {"moments_and_shares": "Hirshfeld's and Voronoi's, in our DFT code", "nearest_atoms_of_the_replaced_atom_Å": {"O": [1.88, 1.94, 1.95, 2.01, 2.04, 2.09]}, "by_charge": {"0": {"nearest_atoms_Å": {"O": [2.14, 2.19, 2.2, 2.21, 2.42]}, "guest_off_its_site_Å": 0.24, "largest_move_of_a_host_atom_Å": 0.96, "the_cell's_moment_μB": 0, "highest_filled_orbital": {"eV": 0.13, "percent_on_the_guest": 1}, "lowest_empty_orbital": {"eV": 4.25, "percent_on_the_guest": 0}}, "-2": {"nearest_atoms_Å": {"O": [2.14, 2.16, 2.19, 2.21, 2.35]}, "guest_off_its_site_Å": 0.11, "largest_move_of_a_host_atom_Å": 0.37, "the_cell's_moment_μB": 0, "highest_filled_orbital": {"eV": 0.02, "percent_on_the_guest": 0}, "lowest_empty_orbital": {"eV": 4.16, "percent_on_the_guest": 0}}}}, "DD-RSH-CAM": {"moments_and_shares": "Hirshfeld's and Voronoi's, in our DFT code", "nearest_atoms_of_the_replaced_atom_Å": {"O": [1.87, 1.94, 1.94, 2.02, 2.04, 2.08]}, "by_charge": {"0": {"nearest_atoms_Å": {"O": [2.15, 2.19, 2.2, 2.22, 2.42]}, "guest_off_its_site_Å": 0.26, "largest_move_of_a_host_atom_Å": 0.96, "the_cell's_moment_μB": 0, "highest_filled_orbital": {"eV": 0.07, "percent_on_the_guest": 1}, "lowest_empty_orbital": {"eV": 4.92, "percent_on_the_guest": 0}}, "-2": {"nearest_atoms_Å": {"O": [2.14, 2.14, 2.16, 2.18, 2.21, 2.33]}, "guest_off_its_site_Å": 0.12, "largest_move_of_a_host_atom_Å": 0.39, "the_cell's_moment_μB": 0, "highest_filled_orbital": {"eV": 0.05, "percent_on_the_guest": 0}, "lowest_empty_orbital": {"eV": 4.85, "percent_on_the_guest": 0}}}}}, "structure": {"host": {"relaxed_in": "r²SCAN", "relaxed_by": "our DFT code", "cell": {"a": 25.143, "b": 5.553, "c": 5.558}, "sites": [["Sr", "4a", 0, 0.2478, 0], ["Bi", "8b", 0.1999, 0.2819, 0.0875], ["Ta", "8b", 0.0833, 0.2521, 0.4973], ["O", "4a", 0, 0.2068, 0.4833], ["O", "8b", 0.0675, 0.4914, 0.7453], ["O", "8b", 0.0836, 0.0127, 0.2263], ["O", "8b", 0.1567, 0.317, 0.4776], ["O", "8b", 0.2503, 0.0204, 0.2961]], "starting_structure": "a measured one from the Crystallography Open Database"}, "defect_in_r²SCAN": {"supercell_vectors_Å": [[0.0, 0.0, -11.117], [0.0, 11.105, -5.558], [12.571, -2.776, 0.0]], "the_16_nearest_atoms_from_the_guest_by_charge_Å": {"0": [["O", -0.19, -1.76, 1.17], ["O", -0.69, 1.36, 1.48], ["O", -0.55, 1.53, -1.45], ["O", -0.12, -1.32, -1.73], ["O", 2.16, 0.29, 0.34], ["O", -2.38, -0.29, -0.12], ["Sr", -2.24, -0.02, -2.72], ["Sr", -2.27, 2.71, 0.03], ["O", 3.26, 0.88, 1.06], ["Sr", -2.27, -2.8, 0.02], ["Sr", -2.3, -0.02, 2.78], ["Bi", 2.85, 0.15, -2.5], ["Ta", -0.15, 2.71, 2.75], ["Ta", -0.19, -2.83, 2.73], ["Ta", -0.18, 2.75, -2.85], ["Bi", 2.75, 2.88, 0.09]], "-2": [["O", 2.07, 0.45, -0.09], ["O", -0.09, -1.75, 1.21], ["O", -0.64, 1.38, 1.51], ["O", -0.04, -1.29, -1.74], ["O", -0.58, 1.55, -1.43], ["O", -2.32, -0.33, -0.1], ["Sr", -2.16, -0.03, -2.71], ["Sr", -2.2, 2.75, 0.06], ["Sr", -2.16, -2.81, 0.06], ["Sr", -2.19, -0.03, 2.82], ["Bi", 2.85, 0.18, -2.2], ["Bi", 2.88, 2.5, 0.44], ["Ta", -0.08, 2.73, 2.76], ["Ta", -0.08, 2.75, -2.79], ["Ta", -0.07, -2.82, 2.76], ["Ta", -0.08, -2.82, -2.81]]}}}, "notes": {"on all the methods": ["Charges from 0 to −2 were calculated, in a supercell of 112 atoms whose images lie 11.1 Å apart. There, at one mean-value k-point, away from Γ, VASP relaxed 73 defect structures with PBEsol, and then, with r²SCAN, the best at each charge that the defect held. A relaxation stops, often at its first step in the second functional, once it is predicted to gain under 4 meV more in the first or 8 meV in the second (16 after its first step), and that gain is counted. One that runs out of steps may have up to 50 meV left. The size correction (after Kumagai and Oba) uses a static permittivity of 66 to 85 by axis. Of the structures in PBEsol, 28 began from random distortions, at charges of 0, −1 and −2, and two of these came to no usable end. Where PBEsol left other forms near the best there, the lowest few were relaxed in r²SCAN too. Last, at 0, 16 in PBEsol began with two of the host's O atoms joined, which led to a lower state at a charge of 0. That stage, with its finds carried to nearby charges, lowered the first supercell's own state by 0.14 eV at 0.", "The 4f electrons of Er are held in the core, so any band edge, level or trapping that they would bring is left out. No run was made at a positive charge, since the search stops where PBEsol shows no level of the defect's own for more holes, so such a state isn't ruled out.", "This Er has no valence electron left to give once the defect's charge is −2, so at 0 the further holes are on the host's atoms.", "Only the nearest neighbours are listed, so longer bonds may be left out.", "Every value leaves out spin–orbit coupling, which in r²SCAN narrows the host's gap by 0.02 eV (1%).", "The host was relaxed with its symmetry kept. On a coarser k-mesh that both codes took, VASP's gap with the supercell's PAW files differs from our DFT code's in HSE06 by −0.061 eV (−1.6%), and in DD-RSH-CAM by −0.062 eV (−1.4%). The conduction-band bottom is set by our DFT code's gap, so depths below it from VASP's cells would change by as much against VASP's own.", "DD-RSH-CAM's share of exact exchange comes from the electronic permittivity in r²SCAN, and wasn't made self-consistent. Fitted to the screening in the random-phase approximation on r²SCAN's bands, its inverse range is 1.40 Å⁻¹.", "The search can still miss a lower structure. In 91 settled defects of a random sample, twelve further random starting structures at each charge that they held lowered the least energy at some Fermi level by over 0.1 eV in 11, in r²SCAN's first supercell. The median of those falls was 0.4 eV (17% of the gap), and the largest 1.9 eV. Counting unstable charges too, 27 of 424 states fell by over 0.1 eV. This record's values include no such further random structures.", "At a charge of 0, the search's last stage replaced its earlier state, for a gain of under 0.5 eV. That earlier state could still be the lower in a larger supercell or a hybrid.", "To scale any error here, 0.1 eV is 2.7% of this crystal's gap in HSE06. The tests and other runs of ours that the methods' notes cite mostly used earlier builds of the programs."], "on r²SCAN": ["Aligned by the mean electrostatic potential, HSE06's valence-band top lies 0.57 eV below r²SCAN's, and its conduction-band bottom 0.28 eV above r²SCAN's, whose gap is 2.92 eV with the supercell's settings. Unless it is said below, a deep level stays put while those edges move, so its depth changes by that edge's shift.", "With r²SCAN, VASP also relaxed the states that are stable or nearly so in a larger supercell, of 252 atoms whose images lie 15.1 Å apart, and corrected them likewise. That changed their energies by −0.06 eV at 0, −0.02 eV at −1, −0.01 eV at −1 with the hole trapped and +0.02 eV at −2. The results include those changes, while the structures and the relaxation that follows a capture are the first cell's. Any other charge takes the change of the nearest one that was repeated without a trapped carrier. Counting from the valence-band top, the first cell alone gave (0/−2) at 1.00 eV.", "The level (0/−2) takes more than one electron at once (negative U), and there the charge −1 lies 0.15 eV higher.", "At a charge of −2, it has 6 O at 2.12 to 2.35 Å, where Ta had 6 O at 1.88 to 2.11 Å. At a charge of 0, it has 6 O at 2.12 to 2.40 Å, where Ta had 6 O at 1.88 to 2.11 Å, and one O atom has moved 1.0 Å towards the defect's site, and two O have formed a bond of 1.45 Å.", "At a charge of 0 the defect can capture an electron from the conduction-band bottom, which frees 2.58 eV. Its luminescence isn't settled, since with the atoms held the charge of −1 didn't stay on the defect, so these numbers are only for information. The atoms then move, by 12.0 amu^½ Å in mass-weighted distance, and give 3.01 eV to phonons, which is more than that, so it gives off no light. Of that relaxation, 0.15 eV is the correction for the cell's size, mostly for the ions' polarisation beyond it. The motion and its forces are only those within the cell. By the forces that set off that motion, the phonons' mean energy is 12 meV, and so the Huang–Rhys factor is 260. The two states' parabolas cross 0.02 eV up, which is the classical barrier to capture without light. Any error in HSE06's gap passes into these energies. This capture is at the level (0/−1), 1.19 eV above the valence-band top and 2.58 eV below the conduction-band bottom. That isn't among the levels above, since the state at a charge of −1 misses being stable by 0.15 eV where it comes nearest.", "In such a compound of Bi and Ta, HSE06's gap may be too wide as well as too narrow, and the levels' depths err with it. The edges' error also passes into the formation energies of charged states, and of those with a shallow or localised carrier.", "The formation energies count from the elements at 0 K, and not from a real growth, since a compound that limits that is held out so that predictions can be checked on it. So they don't tell how readily the defect forms, and may be below zero.", "Between the charges 0 and −2 this Er's Bader charge changes by only 0.02 e, so the carriers that make that difference probably lie mostly on the host's atoms."], "on HSE06": ["Our DFT code then relaxed the perfect cell and four of the defect's structures in HSE06, on the same lattice. The perfect cell's atoms moved by up to 0.07 Å, which gained 0.29 eV, and the defect's structures were given the same moves beforehand. The valence-band top and the gap of 3.76 eV are HSE06's by our DFT code for the crystal's own cell, whose atoms were relaxed likewise, but on a k-mesh and with its symmetry kept. That narrowed the gap by 0.01 eV.", "At each structure's end our DFT code searched for a lower electronic state, with the net spin free. The atoms were held in that search, so it can miss a state that is lower only once they have moved. For the states that count it found none more than 0.03 eV lower.", "With r²SCAN, VASP also relaxed the states that are stable or nearly so in a larger supercell, of 252 atoms whose images lie 15.1 Å apart, and corrected them likewise. That changed their energies by −0.06 eV at 0, −0.02 eV at −1 and +0.02 eV at −2. HSE06 wasn't run in that cell, and its energies at those charges are given the same changes. Any other charge takes the change of the nearest one that was repeated without a trapped carrier. Where its own hole is spread and not trapped, that state takes the change of the one without it.", "As the Fermi level rises through the gap, the defect's charge goes from 0 to −2. (0/−2) lies 1.14 eV above the valence-band top and 2.62 eV below the conduction-band bottom. It takes more than one electron at once (negative U), and there the charge −1 lies 0.37 eV higher. No positive state was found to be stable in the gap.", "Counting from the valence-band top, the study from r²SCAN's energies, in HSE06's gap of 3.77 eV on r²SCAN's structure, has (0/−2) at 1.04 eV.", "The defect's own relaxation in HSE06 gained 0.11 eV at 0, 0.07 eV at −1 and 0.05 eV at −2.", "The following capture's numbers are only for information, and aren't settled, since one of its two states isn't counted as stable. At a charge of 0 the defect can capture an electron from the conduction-band bottom, which frees 2.25 eV. Its luminescence isn't settled, since with the atoms held the charge of −1 didn't stay on the defect, so these numbers are only for information. The atoms then move, by 12.6 amu^½ Å in mass-weighted distance, and give 2.87 eV to phonons, which is more than that, so it gives off no light. Of that relaxation, 0.14 eV is the correction for the cell's size, mostly for the ions' polarisation beyond it. The motion and its forces are only those within the cell. By the forces that set off that motion, the phonons' mean energy is 14 meV, and so the Huang–Rhys factor is 208. The two states' parabolas cross 0.03 eV up, which is the classical barrier to capture without light. Any error in HSE06's gap passes into these energies. This capture is at the level (0/−1), 1.51 eV above the valence-band top and 2.25 eV below the conduction-band bottom. That isn't among the levels above, since the state at a charge of −1 misses being stable by 0.37 eV where it comes nearest. In that state, with one unpaired electron and 72% of the atoms' spin on two O and one Bi, it has 6 O at 2.14 to 2.31 Å, where Ta had 6 O at 1.87 to 2.09 Å.", "In such a compound of Bi and Ta, HSE06's gap may be too wide as well as too narrow, and the levels' depths err with it."], "on DD-RSH-CAM": ["Our DFT code then relaxed the perfect cell and four of the defect's structures in DD-RSH-CAM, on the same lattice. The perfect cell's atoms moved by up to 0.13 Å, which gained 1.06 eV, and the defect's structures were given the same moves beforehand. The valence-band top and the gap of 4.43 eV are DD-RSH-CAM's by our DFT code for the crystal's own cell, whose atoms were relaxed likewise, but on a k-mesh and with its symmetry kept. That narrowed the gap by 0.03 eV. DD-RSH-CAM's share of exact exchange falls from 100% at short range to 19% at long range, which is the inverse of the crystal's electronic permittivity, and is half way between at 0.3 Å. Where a band edge is made of d levels whose shell isn't full, DD-RSH-CAM's gap can be far too wide: by 1 to 3 eV in the monoxides from MnO to NiO (Liu et al., 2020, J. Phys.: Condens. Matter 32, 015502). In our tests it is 0.7 eV too wide in TiO₂, whose shell is empty, and in LiCoO₂, whose cobalt has no moment, it is 6.5 eV where HSE06 gives 4.2.", "At each structure's end our DFT code searched for a lower electronic state, with the net spin free. The atoms were held in that search, so it can miss a state that is lower only once they have moved. For the states that count it found none more than 0.03 eV lower.", "With r²SCAN, VASP also relaxed the states that are stable or nearly so in a larger supercell, of 252 atoms whose images lie 15.1 Å apart, and corrected them likewise. That changed their energies by −0.06 eV at 0, −0.02 eV at −1 and +0.02 eV at −2. DD-RSH-CAM wasn't run in that cell, and its energies at those charges are given the same changes. Any other charge takes the change of the nearest one that was repeated without a trapped carrier. Where its own hole is spread and not trapped, that state takes the change of the one without it.", "As the Fermi level rises through the gap, the defect's charge goes from 0 to −2. (0/−2) lies 1.60 eV above the valence-band top and 2.83 eV below the conduction-band bottom. It takes more than one electron at once (negative U), and there the charge −1 lies 0.36 eV higher. No positive state was found to be stable in the gap.", "Counting from the valence-band top, the study from r²SCAN's energies, in HSE06's gap of 3.8 eV, has (0/−2) at 1.04 eV. That puts (0/−2) 2.73 eV below HSE06's conduction-band bottom.", "At a charge of −2, it has 6 O at 2.14 to 2.33 Å, where Ta had 6 O at 1.87 to 2.07 Å.", "The defect's own relaxation in DD-RSH-CAM gained 0.32 eV at 0, 0.17 eV at −1 and 0.11 eV at −2.", "The following capture's numbers are only for information, and aren't settled, since one of its two states isn't counted as stable. At a charge of 0 the defect can capture an electron from the conduction-band bottom, which frees 2.47 eV. Its luminescence isn't settled, since with the atoms held the charge of −1 didn't stay on the defect, so these numbers are only for information. The atoms then move, by 13.4 amu^½ Å in mass-weighted distance, and give 2.84 eV to phonons, which is more than that, so it gives off no light. Of that relaxation, 0.13 eV is the correction for the cell's size, mostly for the ions' polarisation beyond it. The motion and its forces are only those within the cell. By the forces that set off that motion, the phonons' mean energy is 15 meV, and so the Huang–Rhys factor is 186. The two states' parabolas cross 0.01 eV up, which is the classical barrier to capture without light. Any error in DD-RSH-CAM's gap passes into these energies. This capture is at the level (0/−1), 1.96 eV above the valence-band top and 2.47 eV below the conduction-band bottom. That isn't among the levels above, since the state at a charge of −1 misses being stable by 0.36 eV where it comes nearest. In that state, with one unpaired electron and 79% of the atoms' spin on two O and one Bi, it has 6 O at 2.15 to 2.30 Å, where Ta had 6 O at 1.87 to 2.07 Å."]}, "run_times": ["HSE06 single point, with a search for lower states, in our DFT code, 2 runs (112 atoms): 852 to 1,383 s each on 8 vCPUs (AMD EPYC).", "HSE06 relaxation, with a search for lower states, in our DFT code, 5 runs (112 atoms): 1,200 to 4,457 s each on 8 vCPUs (AMD EPYC, Intel Xeon).", "HSE06 band edges of the host in our DFT code (28 atoms): 61 s on 16 vCPUs (AMD EPYC).", "HSE06 relaxation of the host's own cell in our DFT code (28 atoms): 318 s on 8 vCPUs (AMD EPYC).", "HSE06 band edges of the host in our DFT code (28 atoms): 111 s on 8 vCPUs (AMD EPYC).", "DD-RSH-CAM single point, with a search for lower states, in our DFT code, 2 runs (112 atoms): 1,713 to 2,243 s each on 8 vCPUs (AMD EPYC).", "DD-RSH-CAM relaxation, with a search for lower states, in our DFT code, 5 runs (112 atoms): 2,359 to 10,455 s each on 8 vCPUs (AMD EPYC, Intel Xeon).", "DD-RSH-CAM band edges of the host in our DFT code (28 atoms): 129 s on 16 vCPUs (AMD EPYC).", "DD-RSH-CAM relaxation of the host's own cell in our DFT code (28 atoms): 524 s on 8 vCPUs (AMD EPYC).", "DD-RSH-CAM band edges of the host in our DFT code (28 atoms): 783 s on 8 vCPUs (Intel Xeon).", "HSE06 single point of a reference in our DFT code, 2 runs (1 to 2 atoms): 27 to 30 s each on 8 vCPUs (AMD EPYC).", "r²SCAN single point, with a search for lower states, in our DFT code, 3 runs (112 atoms): 165 to 195 s each on 8 vCPUs (AMD EPYC, Intel Xeon).", "r²SCAN single point of a reference in our DFT code, 2 runs (1 to 2 atoms): 4 to 5 s each on 8 vCPUs (AMD EPYC)."]}